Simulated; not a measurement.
{"material": "amorphous Sb₂₉Ge₂₆Te₂₄Se₂₁", "family": "infrared chalcogenide glasses", "design": {"base": "Se", "second": "Sb", "second_percent": 29, "third": "Te", "third_percent": 24, "fourth": "Ge", "fourth_percent": 26}, "nominal_atomic_percent": {"Ge": 26.0, "Sb": 29.0, "Se": 21.0, "Te": 24.0}, "method": "One cell of this glass, which learned potentials quenched from the melt and DFT then relaxed. One cell's values scatter about the glass's. The melts were cooled under a load, which was chosen to bring six trial glasses near their measured densities. So fast a quench leaves more disorder than a real glass has, and the composition may really crystallise or unmix. VASP then calculated the cells in r²SCAN+rVV10 at one k-point, without spin. A cell counts as relaxed if no force is over 0.15 eV/Å. A learned potential proposes how the ions follow a strain or a field, and directions in which it slides are pinned. That can leave one cell's modulus a fifth too high. The moduli are Voigt's averages, an upper bound. Neighbours are counted within 0.4 Å of the sum of their covalent radii but not across four-membered rings, and their means are over the atoms. The mean bond length averages each kind of bond's median. The formation energy is from the elements' crystals and molecules, whose runs had their own cutoff and k-meshes, with no correction. The electrons' responses are plain r²SCAN's. The spectrum is of independent electrons on a finer mesh, with the empty bands raised by HSE06's shift. Tauc's line is fitted where α is 100,000 to 400,000 per cm. The index is at 1550 nm, from that spectrum alone. The index leaves out the defects' absorption, below the Tauc gap or under 0.25 eV in r²SCAN. A nearly gapless cell's index can be a fifth from the others'.", "check_against_measurements": {"summary": "Against measurements on chalcogenide films and glasses, this method's mean error, and its root-mean-square error in a change, were: density 3% low and 4% (32 cases, and 1 with no value); Young's modulus 14% low and 20% (32 cases); index 7% high and 11% (18 cases); dielectric constant κ 4% high and 24% (8 cases, and 2 with no value); Tauc gap 22% low and 29% (27 cases). Over amorphous materials of all sorts, they were 1% high and 2% for 50 bond lengths, and 1% high and 13% for 53 coordination numbers. Between like materials the Tauc gap did no better than predicting no change. There were too few cases to judge dielectric constant κ. No formation energy or thermal conductivity was compared.", "properties": {"density": {"bar": "met", "least_change_taken_as_resolved": "10%"}, "Young's modulus": {"bar": "missed, with an error in a change of 20%, against a bar of 13% and 44% for predicting no change", "least_change_taken_as_resolved": "22%"}, "refractive index": {"bar": "missed, with an error in a change of 11%, against a bar of 3.5% and 22% for predicting no change", "least_change_taken_as_resolved": "13%"}, "mean bond length": {"bar": "missed, with an error in a change of 2.7% among films, against a bar of 2% and 22% for predicting no change", "least_change_taken_as_resolved": "4%"}, "mean coordination number": {"bar": "missed, with an error in a change of 13% (15% among films), against a bar of 10% and 69% for predicting no change", "least_change_taken_as_resolved": "17%"}}, "failed": {"Tauc gap, between like materials": "an error in a change of 29%, against a bar of 9% and 24% for predicting no change"}}, "atoms_in_the_cell": {"Ge": 27, "Sb": 30, "Se": 22, "Te": 25}, "density_g_per_cm3": 5.427, "youngs_modulus_gpa": 25.429, "mean_coordination": 2.827, "mean_bond_length_angstrom": 2.701, "formation_energy_ev_per_atom": 0.0, "bulk_modulus_gpa": 18.759, "shear_modulus_gpa": 9.979, "failures": [], "structure_from_the_learned_potential": {"cubic_cell_side_angstrom": 14.537, "positions_angstrom": {"Ge": [[1.992, 12.346, 1.075], [10.299, 6.504, 13.117], [1.174, 4.195, 4.586], [3.231, 5.293, 13.044], [8.974, 4.371, 3.538], [6.239, 10.054, 3.96], [7.81, 12.234, 8.644], [0.469, 7.931, 10.938], [14.263, 7.015, 7.043], [8.062, 13.75, 12.188], [0.064, 13.226, 7.568], [10.101, 4.145, 1.364], [5.414, 5.768, 9.335], [1.3, 14.284, 12.447], [7.7, 1.05, 9.161], [9.946, 0.658, 4.294], [13.076, 5.104, 10.436], [7.085, 2.767, 3.052], [7.349, 6.78, 8.116], [10.812, 9.97, 11.426], [8.331, 3.032, 11.737], [12.911, 10.065, 13.249], [1.52, 13.285, 5.613], [4.885, 0.433, 14.186], [10.727, 8.506, 7.415], [4.487, 0.56, 4.553], [9.004, 7.005, 4.158]], "Sb": [[2.208, 10.082, 4.532], [12.961, 3.454, 4.258], [12.536, 1.162, 9.937], [13.052, 7.439, 3.417], [0.824, 1.742, 10.108], [0.042, 2.894, 7.444], [5.108, 9.523, 10.246], [5.448, 12.392, 10.042], [13.756, 0.794, 3.673], [6.219, 11.158, 14.344], [0.067, 3.667, 12.617], [0.164, 11.873, 11.917], [10.66, 10.556, 4.031], [2.127, 8.092, 1.012], [10.347, 3.052, 5.447], [3.322, 7.207, 8.436], [7.452, 12.941, 6.1], [12.696, 4.923, 1.781], [0.864, 1.737, 1.344], [13.468, 10.941, 8.457], [3.208, 4.796, 6.789], [9.295, 1.61, 0.714], [8.768, 9.908, 0.634], [0.605, 6.601, 13.366], [6.763, 9.363, 7.904], [5.761, 7.745, 13.804], [1.402, 10.301, 9.828], [7.272, 10.893, 11.7], [12.835, 0.604, 7.097], [5.019, 5.894, 4.819]], "Se": [[3.416, 11.891, 5.994], [2.131, 1.046, 5.353], [7.322, 5.592, 6.017], [9.334, 13.893, 9.492], [13.196, 2.584, 14.515], [9.199, 10.306, 9.117], [8.775, 3.098, 9.292], [10.014, 13.337, 5.823], [12.372, 3.944, 8.418], [7.025, 13.639, 0.09], [8.793, 5.847, 0.262], [4.89, 2.983, 3.966], [10.766, 8.397, 2.493], [8.752, 11.614, 2.644], [6.414, 0.91, 11.215], [9.624, 6.549, 8.609], [9.092, 8.268, 12.114], [7.688, 0.448, 3.448], [6.532, 0.646, 7.121], [11.481, 0.071, 2.522], [1.223, 6.607, 5.039], [8.994, 9.315, 5.678]], "Te": [[14.448, 10.063, 0.942], [10.084, 1.012, 12.615], [13.985, 9.533, 6.052], [4.04, 10.313, 2.258], [3.534, 0.043, 1.986], [3.288, 8.893, 13.022], [14.341, 13.815, 0.158], [4.726, 8.591, 5.856], [1.323, 4.728, 1.93], [2.027, 13.926, 9.103], [11.858, 6.39, 5.761], [12.387, 12.925, 10.751], [1.582, 5.673, 10.044], [12.465, 7.408, 14.266], [10.923, 4.348, 11.921], [3.435, 12.755, 13.003], [2.725, 2.669, 13.269], [6.679, 2.778, 0.429], [6.983, 7.904, 2.589], [0.394, 12.168, 3.541], [5.777, 5.462, 11.935], [4.384, 5.863, 0.919], [4.847, 3.36, 8.647], [10.738, 11.641, 13.873], [12.53, 7.729, 10.034]]}}, "structure_relaxed_by_dft": {"cubic_cell_side_angstrom": 14.775, "positions_angstrom": {"Ge": [[2.081, 12.65, 1.149], [10.528, 6.537, 13.316], [1.073, 4.211, 4.764], [3.244, 5.509, 13.268], [9.031, 4.41, 3.541], [6.524, 10.131, 3.957], [8.028, 12.389, 8.773], [0.43, 8.147, 11.08], [14.432, 7.189, 7.226], [8.165, 14.002, 12.41], [0.063, 13.434, 7.606], [10.221, 4.175, 1.383], [5.484, 5.981, 9.46], [1.188, 14.311, 12.698], [7.877, 1.02, 9.321], [10.163, 0.673, 4.325], [13.242, 5.235, 10.623], [7.195, 2.724, 3.146], [7.455, 6.961, 8.234], [11.083, 9.839, 11.402], [8.462, 3.056, 11.892], [12.921, 10.267, 13.506], [1.604, 13.438, 5.689], [4.818, 0.414, 14.328], [10.834, 8.721, 7.432], [4.613, 0.405, 4.521], [9.042, 6.942, 4.338]], "Sb": [[2.379, 10.177, 4.526], [13.049, 3.529, 4.33], [12.738, 1.059, 10.102], [13.227, 7.554, 3.55], [0.8, 1.511, 10.5], [0.196, 2.897, 7.814], [5.214, 9.716, 10.394], [5.644, 12.558, 10.213], [13.925, 0.874, 3.722], [6.441, 11.334, 14.532], [0.055, 3.801, 12.803], [14.723, 11.955, 12.077], [10.815, 10.709, 4.115], [2.1, 8.419, 0.965], [10.447, 3.08, 5.459], [3.278, 7.204, 8.393], [7.696, 13.204, 6.214], [12.765, 5.054, 1.897], [0.779, 1.908, 1.367], [13.68, 11.099, 8.477], [3.363, 4.744, 6.897], [9.436, 1.641, 0.709], [9.055, 10.149, 0.586], [0.549, 6.791, 13.548], [6.863, 9.534, 7.996], [5.746, 7.94, 13.966], [1.362, 10.559, 9.954], [7.438, 11.017, 11.856], [13.17, 0.703, 7.253], [5.122, 5.997, 4.928]], "Se": [[3.362, 11.896, 6.239], [2.359, 0.916, 5.46], [7.4, 5.665, 6.166], [9.491, 14.083, 9.702], [13.39, 2.793, 14.731], [9.361, 10.388, 9.247], [8.98, 3.061, 9.457], [10.249, 13.642, 5.93], [12.703, 3.986, 8.579], [6.985, 13.897, 0.035], [9.045, 5.972, 0.291], [5.068, 2.874, 4.207], [11.004, 8.584, 2.6], [8.83, 11.7, 2.709], [6.548, 0.935, 11.343], [9.741, 6.735, 8.653], [9.336, 8.366, 12.362], [7.947, 0.417, 3.426], [6.776, 0.658, 7.238], [11.729, 0.061, 2.562], [1.233, 6.599, 5.33], [9.082, 9.629, 5.783]], "Te": [[14.646, 10.245, 0.91], [10.203, 1.065, 12.827], [14.307, 9.689, 6.087], [4.228, 10.614, 2.329], [3.501, 0.173, 1.937], [3.276, 9.198, 13.245], [14.602, 14.104, 0.207], [4.877, 8.689, 5.925], [1.187, 4.87, 2.135], [2.048, 14.088, 9.194], [12.043, 6.53, 5.906], [12.479, 13.099, 10.869], [1.537, 5.873, 10.187], [12.683, 7.436, 14.511], [11.057, 4.398, 12.035], [3.497, 13.043, 13.101], [2.706, 2.89, 13.518], [6.79, 2.788, 0.515], [7.142, 7.922, 2.633], [0.552, 12.318, 3.558], [5.784, 5.67, 12.101], [4.474, 6.079, 0.857], [5.019, 3.501, 8.889], [11.069, 11.977, 14.431], [12.7, 7.919, 10.076]]}}, "run_times": ["melt and quench on a learned NEP in LAMMPS, and an anneal on PET-MAD-S 1.6, 6 runs (96 to 104 atoms): 1,191 to 1,298 s each on 4 vCPUs (AMD EPYC).", "r²SCAN+rVV10 relaxation in VASP, 6 runs (96 to 104 atoms): 728 to 2,302 s each on 16 vCPUs (AMD EPYC, Intel Xeon).", "r²SCAN response to a field in VASP, 3 runs (96 to 104 atoms): 2,495 to 3,236 s each on 16 vCPUs (AMD EPYC).", "r²SCAN+rVV10 force constants in VASP, 3 runs (96 to 104 atoms): 462 to 716 s each on 16 vCPUs (AMD EPYC, Intel Xeon).", "r²SCAN+rVV10 elastic constants in VASP, 6 runs (96 to 104 atoms): 684 to 1,491 s each on 16 vCPUs (AMD EPYC, Intel Xeon).", "HSE06 levels in VASP, 4 runs (96 to 104 atoms): 179 to 199 s each on 16 vCPUs (AMD EPYC).", "r²SCAN optical spectrum in VASP, 4 runs (96 to 104 atoms): 430 to 673 s each on 16 vCPUs (AMD EPYC, Intel Xeon).", "r²SCAN response to a field in VASP, with no result: 79 s on 16 vCPUs (AMD EPYC)."]}